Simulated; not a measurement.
{"formula": "Ca3Sc2Bi4", "space_group": "C2/m", "property": "Bader charges", "method": {"name": "r²SCAN+rVV10, with Bader's analysis of the density", "program": "our DFT code", "known_error": "In our tests on over 100 crystals, our DFT code's and VASP's mean charges of an element differed by 0.01 e in the median, and by about 0.3 e at most, in perchlorates, where our DFT code's match a calculation with all the electrons."}, "notes": ["Sites are numbered by element in the order of the structure's list, and are given only where an element's atoms differ by 0.05 e or more.", "A Bader charge is not an oxidation state: in a salt it's usually smaller, and in an alloy it also counts how the atoms share the space.", "Our own script averages the atoms' charges, and gives any maximum of the density on a bond between two like atoms of a non-metal or metalloid to those atoms.", "Electrons between the atoms, as in an electride, count as an atom's unless the density has a maximum there.", "The values leave out spin–orbit coupling."], "structure": {"cell": {"a": 14.603, "b": 4.839, "c": 10.233, "beta": 130.46}, "sites": [["Ca", "2a", 0, 0, 0], ["Ca", "4i", 0.3516, 0, 0.2665], ["Sc", "4i", 0.3591, 0, 0.6827], ["Bi", "4i", 0.0855, 0, 0.4137], ["Bi", "4i", 0.3401, 0, 0.9486]], "relaxed_in": "r²SCAN+rVV10", "starting_structure": "a calculated one from the Alexandria database"}, "values": {"mean_charges_e": {"Ca": 1.38, "Sc": 1.46, "Bi": -1.77}, "charges_of_unlike_sites_e": {"Ca1": 1.33, "Ca2": 1.41}, "mean_basin_volumes_Å3": {"Ca": 16.0, "Sc": 14.1, "Bi": 49.8}}, "ground_state": {"method": "r²SCAN+rVV10", "program": "our DFT code", "energy_above_hull_meV_per_atom": 113, "magnetic_order": "none"}, "run_times": {"this_property": ["Our DFT code, r²SCAN+rVV10 single point with Bader charges (9 atoms, 375 k-points): 12 s on 16 vCPUs (AMD EPYC)."]}}